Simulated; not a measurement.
{"formula": "Tl2BaNp3O12", "space_group": "C2/m", "property": "Bader charges", "method": {"name": "r²SCAN+U (U = 1 eV on Np), with Bader's analysis of the density", "program": "our DFT code", "known_error": "In our tests on over 100 crystals, our DFT code's and VASP's mean charges of an element differed by 0.01 e in the median, and by about 0.3 e at most, in perchlorates, where our DFT code's match a calculation with all the electrons."}, "notes": ["Sites are numbered by element in the order of the structure's list, and are given only where an element's atoms differ by 0.05 e or more.", "A Bader charge is not an oxidation state: in a salt it's usually smaller, and in an alloy it also counts how the atoms share the space.", "Our own script averages the atoms' charges, and gives any maximum of the density on a bond between two like atoms of a non-metal or metalloid to those atoms.", "The values leave out spin–orbit coupling.", "The remaining notes are on the crystal's structure and ground state.", "The ground state's moments on neptunium are the spins alone, without the orbital moments that spin–orbit coupling brings. The real moments on neptunium, and their order, may be quite different, or they may vanish.", "With spin–orbit coupling a gap in r²SCAN+U is usually too narrow, so it needn't be nearer the real one than the gap without.", "r²SCAN+U can choose the wrong magnetic order, or give one to a crystal that really has none.", "With a U, an order of the f orbitals can distort a crystal far more than it really does."], "caution": "The crystal's structure or ground state is in some doubt; see the notes after the results.", "values": {"mean_charges_e": {"Tl": 0.86, "Ba": 1.65, "Np": 2.93, "O": -1.01}, "charges_of_unlike_sites_e": {"Np1": 2.85, "Np2": 2.97, "O1": -0.98, "O2": -1.09, "O3": -1.09, "O4": -0.92}, "mean_basin_volumes_Å3": {"Tl": 33.0, "Ba": 22.9, "Np": 13.7, "O": 15.9}}, "structure": {"cell": {"a": 12.302, "b": 8.078, "c": 7.336, "beta": 118.43}, "sites": [["Tl", "4i", 0.3777, 0, 0.5984], ["Ba", "2a", 0, 0, 0], ["Np", "2c", 0, 0, 0.5], ["Np", "4e", 0.25, 0.25, 0], ["O", "4i", 0.1324, 0, 0.4473], ["O", "4i", 0.2609, 0, 0.1044], ["O", "8j", 0.0831, 0.1864, 0.746], ["O", "8j", 0.1624, 0.2945, 0.1388]], "relaxed_in": "r²SCAN+U (U = 1 eV on Np)", "starting_structure": "a calculated one from the Alexandria database"}, "ground_state": {"method": "r²SCAN+U", "program": "our DFT code", "energy_above_hull_meV_per_atom": 102, "magnetic_order": "ferromagnetic", "kind_of_order_is_decided_in_this_method": false}, "notes_on_the_results": {"notes": ["The remaining notes are on the crystal's structure and ground state.", "The crystal's relaxation began in space group R-3m with 18 atoms in the primitive cell, and didn't keep that symmetry.", "The magnetic order is undecided, since the lowest states are too close to rank with confidence. The spins lie 7.3 Å or more apart and hardly couple, so they would be paramagnetic at all but the lowest temperatures."]}, "run_times": {"this_property": ["Our DFT code, r²SCAN+U single point with Bader charges (18 atoms, 144 k-points, spin-polarised): 58 s on 16 vCPUs (Intel Xeon)."]}}